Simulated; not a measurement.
{"formula": "C16H8F4I2N4", "space_group": "P-1", "property": "orbital make-up of the electronic states", "method": {"name": "r²SCAN+rVV10, with Löwdin's projections of the states", "program": "our DFT code", "known_error": "In our tests on 61 crystals, our DFT code and VASP agreed within 0.05 eV on a centre and 1 point on a share nine times in ten, but another choice of orbitals often changes a share by 10 to 60% of itself, and typically moves a centre by 0.1 eV, or by 0.3 for an early metal's d and 0.7 for a metal's p."}, "notes": ["Our DFT code projects the states on free atoms' orbitals, made orthogonal by Löwdin's method, and our own script averages over energy, so counts and shares are approximate.", "A shell's centre is the mean energy of the middle 80% of its filled states, over all its element's atoms, and its marks are the means around their 10% and 90% points. Its count includes its share of the bonds, so a formally empty shell has one too.", "Energies are from the valence-band top, and states are counted down to −12 eV. A shell may have gaps between its marks, so its centre is a mean and needn't be a level. Weight in a distant band can pull a mark far out, and the centre too.", "The shares of the highest filled and the lowest empty state are means over any states that are degenerate with them. Those within 0.3 eV can differ, since a flatter band nearby can outweigh that state.", "The rest of the states lies in shells that aren't named, such as most elements' outer s, or in no orbital, as between the atoms.", "These states are calculated without spin–orbit coupling, which would split I 5p."], "caution": "Some of these results are doubtful; see the notes after them.", "structure": {"cell": {"a": 6.216, "b": 8.008, "c": 8.88, "alpha": 84.27, "beta": 71.47, "gamma": 80.02}, "sites": [["C", "2i", 0.0181, 0.2102, 0.2259], ["C", "2i", 0.0991, 0.5933, 0.3658], ["C", "2i", 0.1114, 0.3254, 0.1042], ["C", "2i", 0.1368, 0.3723, 0.5656], ["C", "2i", 0.168, 0.0865, 0.2779], ["C", "2i", 0.2337, 0.4683, 0.4296], ["C", "2i", 0.3496, 0.3119, 0.0391], ["C", "2i", 0.4837, 0.184, 0.0995], ["H", "2i", 0.1038, -0.0072, 0.3712], ["H", "2i", 0.1662, 0.7815, 0.7218], ["H", "2i", 0.3304, 0.8316, 0.9479], ["H", "2i", 0.425, 0.3982, 0.9431], ["N", "2i", 0.0464, 0.5524, 0.9474], ["N", "2i", 0.3956, 0.0734, 0.2169], ["I", "2i", 0.3379, 0.1789, 0.6617], ["F", "2i", 0.2016, 0.68, 0.2324], ["F", "2i", 0.4599, 0.4393, 0.3552]], "relaxed_in": "r²SCAN+rVV10", "starting_structure": "a measured one from the Crystallography Open Database"}, "values": {"filled_shells": {"C 2p": {"electrons_per_atom": 2.6, "centre_eV": -5.43, "lower_mark_eV": -10.1, "upper_mark_eV": -1.3}, "H 1s": {"electrons_per_atom": 0.7, "centre_eV": -6.25, "lower_mark_eV": -10.4, "upper_mark_eV": -3.4}, "N 2p": {"electrons_per_atom": 3.4, "centre_eV": -4.37, "lower_mark_eV": -9.5, "upper_mark_eV": -0.8}, "I 5p": {"electrons_per_atom": 4.8, "centre_eV": -1.68, "lower_mark_eV": -4.7, "upper_mark_eV": -0.4}, "F 2p": {"electrons_per_atom": 5.2, "centre_eV": -6.42, "lower_mark_eV": -9.6, "upper_mark_eV": -3.6}}, "shares_within_0.3_eV_of_the_valence_band_top_percent": {"I 5p": 62, "C 2p": 30, "N 2p": 4, "F 2p": 3, "the rest": 2}, "shares_within_0.3_eV_of_the_conduction_band_bottom_percent": {"N 2p": 61, "C 2p": 35, "I 5p": 1, "the rest": 2}, "shares_of_the_highest_filled_state_percent": {"I 5p": 63, "C 2p": 31, "F 2p": 3, "N 2p": 2, "the rest": 1}, "shares_of_the_lowest_empty_state_percent": {"N 2p": 60, "C 2p": 36, "I 5p": 2, "the rest": 2}}, "ground_state": {"method": "r²SCAN+rVV10", "program": "our DFT code", "energy_above_hull_meV_per_atom": 399, "magnetic_order": "none"}, "notes_on_the_results": {"notes": ["What a shell has below the lowest energy that is counted, as in the 2s bands of N, O and F, is left out, so its count can be short. That limit may run through a band here, so the marks and centres of C 2p and H 1s may depend on it.", "The remaining notes are on the crystal's structure and ground state.", "Its volume ends 10% smaller than in the measured structure from which it began. The calculation leaves out thermal and zero-point expansion.", "In our tests on crystals of molecules, so narrow a gap in r²SCAN+rVV10 was typically 25 to 40% narrower than HSE06's, which may itself be too narrow."]}, "run_times": {"this_property": ["Our DFT code, r²SCAN+rVV10 single point with density of states (34 atoms, 60 k-points, 490-point k-mesh for the density of states): 89 s on 16 vCPUs (Intel Xeon)."]}}